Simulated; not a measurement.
{"material": "amorphous B₆₀Si₄₀ oxide", "family": "silicate glasses and oxynitrides", "design": {"base": "B", "second": "Si", "second_percent": 40, "third": null, "third_percent": 0, "fourth": null, "fourth_percent": 0, "nitrogen": 0}, "nominal_atomic_percent": {"B": 22.22, "O": 62.96, "Si": 14.81}, "method": "The learned potential PET-MAD-S 1.6 cooled 6 melts of about 99 atoms (starting temperature 4100 to 4500 K) at 110 to 120 K/ps, with its pressure corrected to DFT's, to 45% of their starting temperature, and then to 300 K in a few ps. r²SCAN+rVV10 then relaxed each glass's atoms and volume at 0 K. Springs kept the hot anions from pairing. So fast a quench leaves more disorder than a real glass has, and the composition may really crystallise or unmix. VASP then calculated the cells in r²SCAN+rVV10 at one k-point, without spin. A cell counts as relaxed if no force is over 0.15 eV/Å. A learned potential proposes how the ions follow a strain or a field, and directions in which it slides are pinned. That can leave one cell's modulus a fifth too high. The moduli are Voigt's averages, an upper bound. Neighbours are counted within 1.32 times the cation's usual distance to its three nearest anions, and their means are over the cations. The mean bond length averages each kind of bond's median. The formation energy is from the elements' crystals and molecules, whose runs had their own cutoff and k-meshes, with no correction. The electrons' responses are plain r²SCAN's. The spectrum is of independent electrons on a finer mesh, with the empty bands raised by HSE06's shift. Tauc's line is fitted where α is 30,000 to 200,000 per cm, and no gap is given where it ends well below the cells' lowest transitions. The index is at 633 nm, from ε∞ in a finite field, with that spectrum's dispersion.", "check_against_measurements": {"summary": "Against measurements on dense films and bulk glasses of oxides and oxynitrides, this method's mean error, and its root-mean-square error in a change, were: density 1% low and 5% (45 cases); Young's modulus 18% low and 21% (29 cases); index 1% high and 3% (34 cases); dielectric constant κ 3% low and 37% (76 cases); Tauc gap 13% low and 23% (31 cases, and 1 with no value). Over amorphous materials of all sorts, they were 1% high and 2% for 50 bond lengths, and 1% high and 13% for 53 coordination numbers. No formation energy or thermal conductivity was compared.", "properties": {"density": {"bar": "met", "least_change_taken_as_resolved": "12%"}, "Young's modulus": {"bar": "missed, with an error in a change of 21% (23% among films), against a bar of 11% and 64% for predicting no change", "least_change_taken_as_resolved": "26%"}, "refractive index": {"bar": "missed, with an error in a change of 4.1% among films, against a bar of 3.5% and 19% for predicting no change", "least_change_taken_as_resolved": "7%"}, "dielectric constant κ": {"bar": "missed, with an error in a change of 37% (45% among films), against a bar of 15% and 90% for predicting no change", "least_change_taken_as_resolved": "57%"}, "Tauc gap": {"bar": "missed, with an error in a change of 23%, against a bar of 9% and 39% for predicting no change", "least_change_taken_as_resolved": "26%"}, "mean bond length": {"bar": "missed, with an error in a change of 2.7% among films, against a bar of 2% and 22% for predicting no change", "least_change_taken_as_resolved": "4%"}, "mean coordination number": {"bar": "missed, with an error in a change of 13% (15% among films), against a bar of 10% and 69% for predicting no change", "least_change_taken_as_resolved": "17%"}}}, "density_g_per_cm3": {"mean": 2.012, "standard_error": 0.027, "cells": 6}, "youngs_modulus_gpa": {"mean": 32.492, "standard_error": 1.731, "cells": 5}, "refractive_index": {"mean": 1.461, "standard_error": 0.008, "cells": 4}, "static_dielectric_constant": {"mean": 3.584, "standard_error": 0.092, "cells": 4}, "tauc_gap_ev": {"mean": 7.908, "standard_error": 0.091, "cells": 4}, "mean_coordination": {"mean": 3.391, "standard_error": 0.01, "cells": 6}, "mean_bond_length_angstrom": {"mean": 1.485, "standard_error": 0.001, "cells": 6}, "formation_energy_ev_per_atom": {"mean": -2.709, "standard_error": 0.004, "cells": 6}, "reuss_lower_bound_on_youngs_modulus_gpa": 18.716, "neighbours": {"B": {"O": {"number": 2.985, "median_distance_angstrom": 1.366}}, "O": {"B": {"number": 1.053, "median_distance_angstrom": 1.366}, "Si": {"number": 0.941, "median_distance_angstrom": 1.619}}, "Si": {"O": {"number": 4.0, "median_distance_angstrom": 1.619}}}, "spectrum": {"note": "Near and below the gap it includes the defect states that so fast a quench leaves.", "photon_energy_ev": [6.9, 7.4, 7.9, 8.4, 8.9, 9.4, 9.9, 10.4, 10.9], "epsilon_2": [0.001, 0.003, 0.019, 0.109, 0.326, 0.873, 1.437, 1.66, 1.713]}, "notes_on_the_results": {"remarks": ["Cell 3 gave no elastic constants. They came out unstable, which this method's noise can cause.", "HSE06's highest filled and lowest empty levels at Γ, which may be a defect's, lie 6.22, 7.59, 7.47, 7.63 eV apart in the cells. It puts the six levels on each side of the gap 1.13 eV further apart, on average, than r²SCAN does.", "Tauc's line is fitted to the cells' mean r²SCAN spectrum of independent electrons, raised by that much, where α is 30,000 to 200,000 cm⁻¹. α first reaches 10,000 cm⁻¹ at 8.10 eV and 100,000 cm⁻¹ at 9.00 eV.", "The cells' own indices are 1.441, 1.479, 1.466, 1.456, and those cells' mean density is 1.998 g/cm³."]}, "run_times": ["melt and quench on the learned potential PET-MAD-S 1.6, 4 runs (100 atoms): 7,244 to 7,399 s each on 4 vCPUs (AMD EPYC).", "r²SCAN+rVV10 relaxation in VASP, 6 runs (97 to 100 atoms): 452 to 951 s each on 16 vCPUs (AMD EPYC, Intel Xeon).", "r²SCAN response to a field in VASP, 4 runs (97 to 100 atoms): 725 to 1,238 s each on 16 vCPUs (AMD EPYC, Intel Xeon).", "r²SCAN response to a field in VASP (again, by damped steps, as the Born charges had missed their sum rule), 3 runs (97 to 100 atoms): 1,096 to 2,250 s each on 16 vCPUs (AMD EPYC, Intel Xeon).", "r²SCAN+rVV10 force constants in VASP, 4 runs (97 to 100 atoms): 443 to 661 s each on 16 vCPUs (AMD EPYC, Intel Xeon).", "r²SCAN+rVV10 elastic constants in VASP, 5 runs (97 to 100 atoms): 650 to 1,153 s each on 16 vCPUs (AMD EPYC, Intel Xeon).", "HSE06 levels in VASP, 4 runs (97 to 100 atoms): 75 to 159 s each on 16 vCPUs (AMD EPYC, Intel Xeon).", "r²SCAN optical spectrum in VASP, 4 runs (97 to 100 atoms): 413 to 662 s each on 16 vCPUs (AMD EPYC, Intel Xeon).", "melt and quench on the learned potential PET-MAD-S 1.6 (with VASP's single points, to correct its pressure), 2 runs (97 atoms): 5,304 to 5,675 s each on 4 vCPUs (Intel Xeon).", "r²SCAN+rVV10 elastic constants in VASP, with no result: 656 s on 16 vCPUs (AMD EPYC)."]}